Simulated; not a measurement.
{"formula": "YFeGa5", "space_group": "P4/mmm", "property": "magnetocrystalline anisotropy and orbital moments", "method": {"name": "r²SCAN with spin–orbit coupling, in the projected form, by second variation, summed by tetrahedra", "program": "dft", "known_error": "On 20 ferromagnetic metals in our tests, given their measured structures and orders, it had the measured easy direction for 16 and the anisotropy constant within a factor of two for 10, but another order can reverse its sign. r²SCAN has no unique form for spins that can tilt. On 60 random magnets with small cells, in the DFT code but with smearing, older PAW data and coarser k-meshes, the spin–orbit part in its multicollinear form, which we trust less, differed from the projected form's by a median of 21%, and had the other sign for 6. In the projected form, second variation came within 10% of self-consistent runs for 56 of the 58 of those that had both."}, "notes": ["In the calculated order, spins are opposed in all of the Fe–Fe pairs at 4.23 Å and in none at 5.98 Å. The real crystal's pattern can be another.", "The anisotropy is for 0 K, and includes the dipolar energy. We haven't tested the orbital moments against measurements.", "The remaining notes are on the crystal's structure and ground state.", "r²SCAN puts the magnetic metals Cr, Fe and Co too low in energy beside many of their compounds, so one that has been made can seem unstable, most of all where that element is among its competing phases.", "r²SCAN can give a metal moments that are too large, or that the real one lacks, and can choose the wrong order."], "values": {"anisotropy_constant_MJ_per_m3": -0.34, "anisotropy_energy_meV_per_magnetic_atom": -0.26, "easy_plane_at_right_angles_to": "c", "direction_is_clear_of_the_k_point_error": true, "orbital_moments_μB": {"spins along c": {"Fe": 0.045}, "spins along a": {"Fe": 0.057}}}, "structure": {"cell": {"a": 4.226, "c": 6.84}, "sites": [["Y", "1a", 0, 0, 0], ["Fe", "1b", 0, 0, 0.5], ["Ga", "1c", 0.5, 0.5, 0], ["Ga", "4i", 0, 0.5, 0.3106]], "relaxed_in": "r²SCAN", "starting_structure": "a calculated one from the Alexandria database"}, "ground_state": {"method": "r²SCAN", "program": "dft", "energy_above_hull_meV_per_atom": 8, "magnetic_order": "antiferromagnetic"}, "notes_on_the_results": {"notes": ["Spin–orbit coupling is added to the collinear state by second variation. In r²SCAN the spin moments within atomic spheres are Fe ±2.11 μB.", "The spins lie in the plane at right angles to c. Along c they cost 0.261 meV per magnetic atom more, so K = −0.342 MJ/m³, to within about 0.006 from the k-points and how they are summed.", "In meV per magnetic atom, the energy along a less that along c is made of −0.268 from spin–orbit coupling in second variation with smearing, −0.001 from removing the smearing and +0.008 from the dipolar fields between the atoms (without a sample's shape). Half the change in each element's spin–orbit energy is Y −0.035, Fe −0.153, Ga −0.080. That splits what two elements cause together equally between them, and would add up to the first part if second order were exact.", "Orbital moments are means over a site's atoms, projected on orthogonalised (Löwdin) atomic orbitals, in second variation, and positive where parallel to the atom's spin.", "The dipolar part is summed over the spin density of the run without spin–orbit coupling. It leaves out each atom's field on itself, taking an atom to be all the points that lie nearest to it. With touching spheres as the atoms, it would be +0.009 meV per magnetic atom, in place of +0.008.", "In its projected form, r²SCAN sees the spin density only along the direction that is being tested, so a tilt of the spins away from that direction has no exchange field.", "The finest k-mesh has 1,176 points. The directions' energies are summed on it by tetrahedra, which have no smearing but converge more slowly with the k-mesh. The density, the spin and orbital moments and the elements' shares have a Gaussian smearing of 0.1 eV. The PAW data and the cutoff, of 561 eV, are the defaults of the DFT code."]}, "run_times": {"this_property": ["r²SCAN single point (14 atoms, 147 k-points, spin-polarised): 29 s on 4 vCPUs (Intel Xeon).", "NumPy and SciPy, dipolar sum over the spin density: 12 s on 4 vCPUs (Intel Xeon).", "r²SCAN single point with force-theorem magnetic anisotropy, continued from the converged state (14 atoms, 147 k-points, 1,176-point k-mesh for the non-self-consistent bands, spin-polarised): 3.8 min on 4 vCPUs (Intel Xeon).", "Together these used 18 vCPU-minutes."]}}